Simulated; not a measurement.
{"material": "amorphous SiO₂/largely crystalline HfO₂ with an oxide layer of 50% Dy and 50% Li", "family": "dipole layers between amorphous silica and largely crystalline hafnia", "design": {"dopant": "Li", "codopant": "Dy", "share": 50}, "added_cations_1e14_per_cm2": {"Dy": 3.63, "Li": 3.63}, "method": "Learned potentials made this structure. NEP89 quenched the two films, and PET-MAD relaxed them, and then, with every mass set to 25 u, melted the middle of the stack at 5000 K, held it at 3200 K for 4.5 ps, cooled it to 1400 K in 9 ps and then to 100 K, and relaxed it. r²SCAN in our DFT code at 500 eV (PAW, Γ point, dipole correction) then relaxed it for up to 12 steps, towards 0.12 eV/Å. Atoms tagged 0 stayed where the potentials put them, and those tagged 2 moved as one body. The undoped stacks' and crystalline oxides' values were calculated beforehand in our DFT code, with the same PAW files. A threshold shift is the vacuum step of a blank, which is the same stack with a layer of HfO₂, less this stack's. The learned potential is poor for open 4f shells, so it melted Y in place of Dy, and only the DFT relaxation tells the two apart. There Dy is trivalent, with its 4f electrons held in the core, so their levels are left out of the gap.", "check_against_measurements": "This method missed its check: for six elements, differences between mean shifts were 0.32 V off, where 0.25 was allowed and predicting no change gives 0.44. That supports a large change's direction, and not its size. The other quantities are unchecked. Measured with Dy alone, in other stacks: about −0.25 V from a 1 nm cap, of which an unknown share reached the interface (Van Elshocht et al., Journal of Vacuum Science and Technology B 27, 209, 2009). No measured shift was compared for Li.", "limits": "There is no silicon channel, gate metal or fixed charge, and the layer was put at the interface by hand. The potentials have no explicit long-range electrostatics. PET-MAD's energies favour large dipoles more than r²SCAN's do, so it probably exaggerates differences between layers. The slab's free faces can set its gap. The melt's height is fixed by an assumed volume for each oxide, which the added thickness mostly repeats.", "note": "This is one small glass. Its step scatters from glass to glass by 0.6 to 1.2 V, depending on the layer, so only the mean of many is a prediction. A state's shares are as our DFT code divides it among the atoms, and another division would give other shares.", "caution": "Some of these results are doubtful; see the notes after them.", "zero_of_the_shifts": "The blank only adds HfO₂ to HfO₂, which should shift nothing, yet its vacuum step lies 0.26 ± 0.05 V from that of the stack with no layer, for an unknown cause. So the zero of these shifts is unsure by about that much, and those from the blank were mostly more negative than the measured ones.", "threshold_shift_of_all_cells_V": {"mean": -0.614, "standard_error": 0.071, "cells": 128, "mean_from_the_stack_with_no_layer": -0.349}, "r2SCAN": {"vacuum_step_hafnia_less_silica_eV": -0.121, "slab_gap_eV": 4.217, "highest_filled_state_shares": {"O": 0.94, "Si": 0.0, "Hf": 0.05, "Li": 0.0, "Dy": 0.0}, "lowest_empty_state_shares": {"O": 0.66, "Si": 0.25, "Hf": 0.02, "Li": 0.04, "Dy": 0.03}, "threshold_shift_V": -1.506, "largest_force_left_eV_per_angstrom": 0.085, "dopants": {"Dy": {"effective_coordination_number": 5.7, "oxygen_bond_angstrom": 2.289, "share_of_its_oxygens_on_Si": 0.39, "share_of_its_oxygens_on_Hf": 0.83}, "Li": {"effective_coordination_number": 2.85, "oxygen_bond_angstrom": 1.915, "share_of_its_oxygens_on_Si": 0.8, "share_of_its_oxygens_on_Hf": 0.4}}, "Si_O_Si_bridges": 41, "oxygens_on_one_Si": 14, "O_O_bonds": 0}, "structure_from_the_learned_potentials": {"cell_angstrom": [10.5, 10.5, 28.0], "elements": "O O O Si O Si Si Si O O O O O O Si O Si Si O O O O O O Si O Si O O Si Si Si O Si O O O Si Si O O O O O O O O Si O O O Si O Si O O O O O O Si O Si O Si O Si O Si O Si O O O O O O O Hf O O O O O O Hf Hf Hf O Hf O Hf O O Hf O O O O O O O O O O Hf O O Hf O O O O Hf O Hf Hf O O O O Hf O Hf O O Hf O O O Hf Hf O O Hf Hf Hf Hf O Hf Hf O O Hf O Li Dy Li Dy O Dy O Li O O O Li O Dy O", "tags": "1010001111111110011110001100010101011111001110111010111000000010011100001121121121221222111112221212112112221122111122222121122111112122222122211111111111111111", "positions_angstrom": [[6.503, 7.347, 11.154], [4.009, 0.845, 5.71], [0.21, 0.07, 14.827], [4.506, 9.771, 5.825], [3.148, 3.468, 6.178], [2.521, 4.906, 6.774], [3.208, 5.046, 9.735], [9.269, 2.974, 9.21], [2.694, 1.408, 13.155], [8.539, 5.932, 10.361], [8.735, 2.549, 13.736], [0.012, 10.276, 11.726], [1.654, 5.132, 10.143], [4.785, 0.055, 12.201], [2.197, 4.226, 16.025], [4.399, 2.02, 8.07], [7.486, 9.611, 6.017], [4.289, 2.148, 9.696], [1.626, 3.717, 14.568], [3.21, 1.148, 10.443], [7.184, 0.131, 12.161], [7.993, 0.663, 5.876], [10.472, 0.589, 6.26], [8.596, 8.468, 5.602], [6.007, 0.293, 11.067], [6.202, 5.066, 9.756], [9.773, 7.464, 6.158], [3.448, 8.718, 5.114], [9.188, 4.302, 8.288], [3.194, 0.476, 11.931], [3.411, 1.947, 6.773], [7.483, 4.712, 10.686], [0.634, 7.739, 5.269], [2.68, 3.042, 13.47], [2.069, 1.305, 7.431], [2.532, 9.501, 11.93], [0.778, 8.083, 13.105], [8.205, 7.385, 11.007], [0.866, 4.106, 11.138], [8.117, 3.237, 10.333], [2.666, 6.396, 6.066], [0.243, 10.16, 8.656], [8.791, 8.491, 9.947], [3.893, 3.637, 10.125], [2.074, 3.528, 12.049], [9.349, 5.873, 6.086], [5.881, 9.791, 9.804], [0.949, 8.993, 11.763], [0.798, 8.183, 10.313], [8.902, 1.745, 8.154], [5.712, 1.768, 10.427], [9.834, 4.478, 6.799], [4.034, 6.249, 10.498], [8.21, 3.424, 14.987], [0.13, 2.98, 10.136], [1.863, 9.152, 6.954], [10.144, 7.732, 7.735], [6.03, 9.548, 5.244], [9.42, 3.087, 5.994], [0.948, 4.583, 6.948], [9.185, 1.55, 6.554], [3.348, 5.159, 8.132], [5.575, 6.527, 10.065], [7.209, 9.273, 7.58], [2.166, 7.961, 5.84], [5.773, 5.582, 16.956], [10.241, 8.643, 9.135], [7.165, 4.679, 12.242], [1.078, 0.036, 7.316], [4.611, 9.432, 7.423], [5.838, 8.989, 8.378], [5.655, 7.423, 8.766], [0.424, 7.573, 19.164], [2.908, 7.904, 14.833], [1.604, 4.145, 22.833], [4.81, 0.653, 15.131], [8.011, 0.76, 18.485], [4.042, 0.636, 22.883], [1.835, 9.569, 18.662], [0.339, 4.231, 19.219], [1.639, 2.398, 20.877], [0.309, 2.383, 17.317], [1.602, 0.645, 22.83], [6.855, 7.64, 22.834], [0.578, 0.59, 19.276], [5.48, 4.139, 21.36], [0.232, 4.142, 21.358], [8.148, 5.888, 22.458], [5.576, 0.623, 19.211], [6.816, 2.356, 18.775], [5.545, 2.371, 17.177], [1.928, 5.757, 18.833], [3.416, 5.312, 15.932], [4.045, 4.138, 22.884], [5.48, 0.637, 21.361], [9.293, 0.641, 22.886], [5.62, 8.264, 14.183], [1.641, 9.39, 20.876], [7.862, 10.443, 14.957], [9.296, 4.14, 22.884], [10.322, 4.78, 12.146], [6.118, 7.568, 19.164], [9.611, 2.393, 21.068], [4.149, 3.512, 13.957], [0.441, 9.406, 17.214], [8.146, 9.388, 22.459], [9.616, 9.393, 21.07], [4.363, 2.388, 21.07], [6.817, 9.497, 18.724], [8.133, 3.87, 18.722], [6.89, 5.891, 20.875], [9.614, 5.89, 21.064], [8.319, 8.905, 17.532], [4.986, 3.932, 16.015], [8.409, 2.628, 16.407], [9.655, 4.064, 17.419], [8.145, 2.39, 22.461], [4.365, 9.387, 21.068], [6.891, 9.384, 20.877], [6.855, 4.142, 22.831], [1.604, 7.639, 22.827], [6.114, 10.138, 14.126], [1.641, 5.887, 20.872], [9.774, 7.655, 17.496], [2.895, 7.454, 18.265], [4.365, 5.888, 21.068], [0.229, 0.644, 21.36], [6.636, 3.81, 14.85], [2.926, 4.136, 18.968], [9.174, 4.732, 15.268], [4.387, 0.576, 17.087], [1.771, 2.447, 18.725], [9.296, 7.638, 22.88], [5.498, 9.417, 17.194], [0.232, 7.639, 21.356], [5.483, 7.637, 21.361], [2.896, 5.887, 22.456], [2.895, 2.39, 22.459], [4.045, 7.637, 22.884], [6.843, 5.67, 18.689], [2.896, 9.386, 22.458], [6.888, 2.388, 20.878], [6.852, 0.639, 22.831], [1.322, 8.979, 15.295], [5.71, 4.129, 19.31], [8.829, 3.632, 12.324], [9.393, 0.568, 16.766], [3.814, 8.168, 13.31], [10.055, 6.307, 13.715], [2.979, 2.923, 16.66], [4.247, 7.562, 16.458], [10.486, 7.446, 15.62], [6.713, 7.074, 13.169], [8.702, 6.028, 17.778], [2.843, 9.693, 16.719], [1.072, 5.043, 16.916], [5.847, 3.762, 13.135], [2.996, 0.817, 18.624], [9.245, 0.479, 13.286], [8.579, 7.476, 12.572]]}, "structure_after_r2SCAN": {"cell_angstrom": [10.5, 10.5, 28.0], "elements": "O O O Si O Si Si Si O O O O O O Si O Si Si O O O O O O Si O Si O O Si Si Si O Si O O O Si Si O O O O O O O O Si O O O Si O Si O O O O O O Si O Si O Si O Si O Si O Si O O O O O O O Hf O O O O O O Hf Hf Hf O Hf O Hf O O Hf O O O O O O O O O O Hf O O Hf O O O O Hf O Hf Hf O O O O Hf O Hf O O Hf O O O Hf Hf O O Hf Hf Hf Hf O Hf Hf O O Hf O Li Dy Li Dy O Dy O Li O O O Li O Dy O", "tags": "1010001111111110011110001100010101011111001110111010111000000010011100001121121121221222111112221212112112221122111122222121122111112122222122211111111111111111", "positions_angstrom": [[6.516, 7.345, 11.123], [4.009, 0.845, 5.71], [0.25, -0.502, 14.656], [4.506, 9.771, 5.825], [3.148, 3.468, 6.178], [2.521, 4.906, 6.774], [3.261, 4.961, 9.731], [9.288, 2.956, 9.173], [2.558, 0.984, 12.989], [8.667, 6.029, 10.468], [8.71, 1.961, 13.467], [0.134, 9.964, 11.587], [1.718, 5.002, 10.163], [4.763, -0.197, 12.113], [2.106, 3.708, 15.753], [4.399, 2.02, 8.07], [7.486, 9.611, 6.017], [4.321, 2.046, 9.707], [1.536, 3.25, 14.295], [3.266, 0.952, 10.342], [7.169, -0.174, 12.11], [7.993, 0.663, 5.876], [10.472, 0.589, 6.26], [8.596, 8.468, 5.602], [5.995, 0.176, 11.085], [6.36, 5.069, 9.813], [9.773, 7.464, 6.158], [3.448, 8.718, 5.114], [9.188, 4.302, 8.288], [3.182, 0.138, 11.775], [3.411, 1.947, 6.773], [7.656, 4.77, 10.757], [0.634, 7.739, 5.269], [2.618, 2.609, 13.247], [2.069, 1.305, 7.431], [2.611, 9.121, 11.704], [0.77, 7.633, 12.834], [8.197, 7.506, 11.006], [0.93, 3.852, 11.006], [8.213, 3.269, 10.361], [2.666, 6.396, 6.066], [0.243, 10.16, 8.656], [8.773, 8.566, 9.909], [3.981, 3.565, 10.103], [2.096, 3.12, 11.81], [9.349, 5.873, 6.086], [5.877, 9.789, 9.756], [1.018, 8.646, 11.595], [0.812, 7.952, 10.108], [8.902, 1.745, 8.154], [5.725, 1.698, 10.517], [9.834, 4.478, 6.799], [4.105, 6.155, 10.493], [8.141, 2.796, 14.727], [0.218, 2.824, 9.917], [1.863, 9.152, 6.954], [10.144, 7.732, 7.735], [6.03, 9.548, 5.244], [9.42, 3.087, 5.994], [0.948, 4.583, 6.948], [9.185, 1.55, 6.554], [3.348, 5.159, 8.132], [5.628, 6.494, 10.042], [7.209, 9.273, 7.58], [2.166, 7.961, 5.84], [5.75, 4.953, 16.564], [10.233, 8.642, 9.104], [7.356, 4.731, 12.333], [1.078, 0.036, 7.316], [4.611, 9.432, 7.423], [5.838, 8.989, 8.378], [5.655, 7.423, 8.766], [0.355, 6.82, 18.809], [2.88, 7.251, 14.494], [1.501, 3.453, 22.442], [4.754, 0.154, 14.868], [7.95, 0.096, 18.212], [3.94, -0.056, 22.492], [1.838, 8.899, 18.326], [0.288, 3.551, 18.859], [1.536, 1.706, 20.485], [0.281, 1.802, 16.945], [1.5, -0.047, 22.438], [6.753, 6.947, 22.443], [0.45, -0.102, 18.832], [5.378, 3.447, 20.969], [0.13, 3.45, 20.967], [8.046, 5.196, 22.067], [5.492, -0.062, 18.799], [6.786, 1.715, 18.394], [5.458, 1.757, 16.86], [1.902, 5.156, 18.486], [3.344, 4.762, 15.722], [3.943, 3.446, 22.493], [5.378, -0.055, 20.97], [9.191, -0.051, 22.494], [5.552, 7.745, 13.983], [1.538, 8.698, 20.484], [7.864, 9.875, 14.858], [9.194, 3.448, 22.492], [10.325, 4.409, 11.999], [6.009, 6.909, 18.76], [9.509, 1.701, 20.677], [4.105, 3.075, 13.665], [0.47, 8.658, 16.895], [8.044, 8.696, 22.068], [9.514, 8.701, 20.679], [4.261, 1.696, 20.679], [6.78, 8.826, 18.346], [8.081, 3.242, 18.438], [6.788, 5.198, 20.483], [9.512, 5.198, 20.673], [8.361, 8.254, 17.283], [4.898, 3.313, 15.71], [8.342, 2.003, 16.153], [9.576, 3.454, 17.115], [8.043, 1.698, 22.069], [4.263, 8.695, 20.676], [6.789, 8.692, 20.486], [6.753, 3.45, 22.439], [1.502, 6.947, 22.436], [6.128, 9.612, 14.018], [1.539, 5.195, 20.48], [9.75, 6.958, 17.143], [2.869, 6.878, 17.988], [4.263, 5.196, 20.676], [0.127, -0.049, 20.969], [6.558, 3.101, 14.54], [2.866, 3.507, 18.621], [9.057, 4.143, 14.973], [4.37, -0.066, 16.816], [1.727, 1.839, 18.362], [9.194, 6.946, 22.489], [5.553, 8.805, 16.74], [0.13, 6.947, 20.964], [5.381, 6.945, 20.969], [2.794, 5.195, 22.065], [2.793, 1.697, 22.068], [3.943, 6.945, 22.493], [6.762, 5.016, 18.325], [2.794, 8.694, 22.067], [6.786, 1.696, 20.486], [6.75, -0.054, 22.439], [1.321, 8.349, 14.99], [5.63, 3.464, 18.914], [8.918, 3.183, 12.205], [9.493, -0.065, 16.65], [3.836, 7.629, 13.033], [9.764, 5.931, 13.423], [2.881, 2.368, 16.318], [4.242, 6.959, 16.116], [10.435, 6.828, 15.252], [6.683, 6.646, 13.04], [8.604, 5.39, 17.427], [2.876, 9.019, 16.4], [0.966, 4.52, 16.625], [5.856, 3.448, 12.86], [2.913, 0.179, 18.284], [9.247, -0.129, 13.173], [8.535, 7.647, 12.571]]}, "notes_on_the_results": {"known_limit": "Where our DFT code holds a lanthanide's 4f shell in the core, it uses pslibrary's PAW files with an added f projector. That projector was set by agreement with VASP, so a repeat in VASP isn't wholly independent. "}, "run_times": ["melt and quench of 2 cells with the learned potential PET-MAD, 64 runs (160 atoms): 2,082 to 7,195 s each on 4 vCPUs (AMD EPYC, Intel Xeon).", "r²SCAN relaxation in our DFT code, 128 runs (160 atoms): 103 to 866 s each on 16 vCPUs (AMD EPYC, Intel Xeon).", "HSE06 single point in our DFT code, 4 runs (160 atoms): 633 to 886 s each on 16 vCPUs (AMD EPYC, Intel Xeon)."]}